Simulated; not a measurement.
{"formula": "CeSnOS2", "space_group": "P4/nmm", "property": "optical response and colour of a metal", "method": {"name": "r²SCAN", "program": "dft", "known_error": "In our tests on 21 metals, its reflectance near 633 nm missed the measured one by 4 percentage points in the median, but by 19 to 28 in copper, TiN and AuAl₂, and in an earlier test by 38 in VN."}, "notes": ["The spectrum is that of independent particles, without local fields or spin–orbit coupling. The free electrons' damping isn't calculated, but taken as 0.1 eV. The transitions between bands are smeared by 0.1 eV, and their lifetimes, which would smooth peaks and dips, are left out.", "A reflectance is a flat surface's at normal incidence, and the colour is that of its mirror reflection in daylight. They and ε are means over polarisations. The film is free-standing and has that mean ε, and the sunlight is AM1.5G. The sphere is far smaller than the wavelength, and a value for a range is a mean over photon energy.", "The lowest plasmon is taken as the first energy at which ε₁ rises through zero with an ε₂ under 2, or under 5 if that zero is sharp. The strongest peak of energy loss can lie far higher. Over 8 eV ε₁ often grazes zero, so the plasmon can be many eV wide, and another zero could have counted. Its energy hasn't been tested against measurement.", "The remaining notes are on the crystal's structure and ground state.", "r²SCAN leaves the 4f electron of trivalent Ce at the Fermi level, which can make an insulator a metal. A partly filled 4f shell has several states in r²SCAN, and a calculation can end in one that is up to 0.1 eV per atom above the lowest.", "r²SCAN can give a metal moments that are too large, or that the real one lacks, and can choose the wrong order."], "caution": "The crystal's structure or ground state is in some doubt; see the notes after the results.", "structure": {"origin_choice": 2, "cell": {"a": 3.895, "c": 13.598}, "sites": [["Ce", "2c", 0.25, 0.25, 0.0945], ["Sn", "2c", 0.25, 0.25, 0.623], ["O", "2a", 0.75, 0.25, 0], ["S", "2c", 0.25, 0.25, 0.3894], ["S", "2c", 0.25, 0.25, 0.8101]], "relaxed_in": "r²SCAN", "starting_structure": "a calculated one, made by putting other elements into a structure from the Materials Project or the Crystallography Open Database and relaxing it with the learned potential PET-OMat"}, "values": {"unscreened_plasma_energy_of_free_electrons_eV": 3.14, "least_unscreened_plasma_energy_over_polarisations_eV": 0.51, "polarisation_of_plasmon_and_onset": "across c", "lowest_plasmon_eV": 16.02, "interband_onset_eV": null, "reflectance_percent": {"450 nm": 31, "550 nm": 30, "633 nm": 23, "650 nm": 22}, "permittivity_at_633_nm": {"ε1": 7.6, "ε2": 2.5}, "interband_ε2": {"0.5 eV": 19, "0.75 eV": 3.8, "1 eV": 1.7, "1.25 eV": 1.8, "1.5 eV": 1.9, "2 eV": 2.6, "3 eV": 7.8, "5 eV": 6.2}, "colour_CIELAB": {"L*": 61, "a*": -7, "b*": -4, "C*": 8}, "sunlight_absorbed_by_an_opaque_piece_percent": 63, "daylight_through_a_10_nm_film_percent": 55, "width_of_hyperbolic_range_eV": 0.71, "absorption_of_a_small_sphere_in_water_um2_per_um3": {"400 to 700 nm": 9.2, "700 to 1350 nm": 14}, "mean_interband_ε2_from_800_to_2500_nm": 3.6}, "ground_state": {"method": "r²SCAN", "program": "dft", "energy_above_hull_meV_per_atom": 10, "magnetic_order": "ferromagnetic", "kind_of_order_is_decided_in_this_method": false}, "notes_on_the_results": {"notes": ["The DFT code chose how many empty bands to sum for the spectrum, and its ε₁ includes the higher ones' part at each photon energy. The spectrum's run starts from the saved density of an earlier SCF, which was checked to have the ground state's energy and moments. That SCF may have taken several tries, with other starts or solvers. Those count in the run's time, but not in its input, iterations or warnings.", "The free electrons' plasma energy is 3.14 eV (3.8 across c and 0.5 along c). The plasmon is given for light polarised across c, where the crystal conducts best. That polarisation's ε₁ first rises through zero at 1.50 eV, but with an ε₂ of 2.2 that is too damped to count as a plasmon. With such a loss a zero counts only if its width is under a fifth of its energy, and this one's width is 0.34 eV. The lowest zero that is sharp, or has little loss, is the plasmon at 16.02 eV.", "Up to 8 eV, the mean ε₂ of the transitions between bands has local peaks of 8.7 at 3.2 eV and 8.1 at 4.4 eV. For light polarised across c, the ε₂ of the transitions between bands is already over 1 at 0.3 eV, the lowest energy that is looked at, so no onset is given. A clear window, in which it stays under 1 just above the plasmon, is looked for only where the plasmon lies under 5 eV.", "At 633 nm, depending on the polarisation, it reflects 21% across c and 27% along c, a contrast of 7 points by the unrounded values.", "Between 0.5 and 5 eV, a small sphere of it in water absorbs with its most prominent peak at 1.28 eV, where its cross-section for each volume is 38 μm² per μm³ and ε is −3.3 + 2.3i for the polarisation that absorbs most. The sphere's plasmon needs ε₁ near −3.5 and a small ε₂.", "From 0.62 eV to 1.33 eV the crystal is hyperbolic: ε₁ is negative for one polarisation and positive for another, and in both larger in size than ε₂. The loss matters least at 0.98 eV, where ε is −14 + 3.5i across c and 7.0 + 1.6i along c. Its lower end is set by the positive ε₁, and just beyond it ε is 4.3 + 4.6i along c. Its upper end is set by the negative ε₁, and just beyond it ε is −2.5 + 2.6i across c.", "These are the figures of the magnetic order that is given, and can change much with that order. The plasma energy and colour can be far off if the moments are false. Correlation, which makes the electrons of a narrow f band heavier, is left out, so the real plasma energies are probably lower. Local fields would change ε most for light polarised perpendicular to its layers. Its magnetic order, with its orbitals, has less symmetry than the structure, and so adds to any difference between polarisations. Domains, or warmth, would average that part out. r²SCAN misplaces the f levels of Ce, so the transitions from or to them are unreliable.", "The remaining notes are on the crystal's structure and ground state.", "The magnetic order is undecided, since the lowest states are too close to rank with confidence."]}, "run_times": {"this_property": ["r²SCAN single point with independent-particle optics (10 atoms, 462 k-points, k·p interpolation between the k-points, spin-polarised): 56 min on 16 vCPUs (Intel Xeon)."]}}